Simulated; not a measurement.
{"formula": "Y3Ag3SbS8", "space_group": "R-3m", "property": "Mössbauer parameters", "of": {"nucleus": "121Sb"}, "method": {"name": "r²SCAN", "program": "dft", "known_error": "In our tests its isomer shifts missed 16 measured ones by 0.5 mm/s on average, and its quadrupole couplings missed 83 measured ones of various elements, three of them Sb's, by 10% in the median."}, "notes": ["The parameters are for atoms at rest. Velocities are for the γ ray of 37.13 keV. The coupling is eQVzz, for the ground level's tabulated quadrupole moment Q of −543 mb (Stone, IAEA, INDC(NDS)-0833, 2021).", "The isomer shift is against InSb, from the density at the nucleus by a straight line that is fitted to the measured shifts of 16 sites. In our tests that line put InSb itself at +0.47 mm/s, and not at zero. How well it ranks similar crystals hasn't been tested.", "Spin–orbit coupling is left out, which can move the gradients at and beside Sb. In our tests it moved some heavy elements' by next to nothing, and Bi's in Bi₂Se₃ by over half."], "values": {"sites": {"Sb": {"isomer_shift_mm_per_s": -3.52, "quadrupole_coupling_mm_per_s": 1.31, "Vzz_1e21_V_per_m2": -2.99, "asymmetry": 0, "Vzz_axis": "along c"}}}, "structure": {"cell": {"a": 7.927, "c": 18.736}, "sites": [["Ag", "9d", 0.5, 0, 0.5], ["Y", "9e", 0.5, 0, 0], ["Sb", "3a", 0, 0, 0], ["S", "6c", 0, 0, 0.2542], ["S", "18h", 0.1596, 0.8404, 0.0782]], "relaxed_in": "r²SCAN", "starting_structure": "a calculated one from the Alexandria database"}, "ground_state": {"method": "r²SCAN", "program": "dft", "energy_above_hull_meV_per_atom": 56, "magnetic_order": "none"}, "notes_on_the_results": {"notes": ["By Löwdin's projections, Sb's valence shell holds 1.69 s and 2.33 p electrons, of which the p orbital along the axis of Vzz holds 0.79 electrons, and the two across it 0.77 each on average. These counts move charge from anions to cations, so they compare only between sites with like neighbours, and to about 0.03 electron. In our tests an imbalance of under 0.2 electron followed the gradient poorly. In a few test crystals an s electron was worth about −19 mm/s of shift, and a p electron +1.", "The remaining notes are on the crystal's structure and ground state.", "The ground state's Fermi level lies about 0.3 eV below a gap of about 1.8 eV, with 1 hole between them for every 15 atoms."]}, "run_times": {"this_property": ["r²SCAN single point with electric field gradients, 2 runs (15 atoms): 10 s (7×7×7 k-mesh) and 14 s (676 k-points) on 16 vCPUs (AMD EPYC).", "r²SCAN single point (15 atoms, 7×7×7 k-mesh): 13 s on 16 vCPUs (AMD EPYC).", "Together these used 9.9 vCPU-minutes."]}}